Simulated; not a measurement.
{"formula": "Ir2S3", "space_group": "Pbcn", "property": "relaxed structure and ground state", "method": {"name": "r²SCAN", "program": "dft", "spin_orbit_shift_from": {"band gap": "r²SCAN+SOC", "formation energy": "r²SCAN+SOC"}, "in_general": "The crystal is relaxed with density functional theory in a plane-wave PAW code, using r²SCAN, a meta-GGA functional, with spin. DFT starts from a learned potential's guess (PET-MAD or PET-OMat) where that lies near the starting structure, and from the starting structure too where the guess goes far. A few collinear magnetic orders are tried wherever a moment survives, and the relaxation keeps the starting symmetry unless such an order lowers it. All this is at 0 K, for perfectly ordered crystals, without zero-point energy, spin–orbit coupling, a Hubbard U or long-range dispersion forces."}, "values": {"volume_Å3_per_atom": 15.8, "density_g_per_cm3": 10.1, "formation_energy_eV_per_atom": -0.505, "cohesive_energy_eV_per_atom": 5.13, "band_gap_eV": 1.08, "least_direct_gap_eV": 1.13, "formation_energy_with_spin_orbit_eV_per_atom": -0.5, "band_gap_with_spin_orbit_eV": 1.04, "magnetic_order": "none"}, "structure": {"cell": {"a": 8.502, "b": 6.027, "c": 6.167}, "sites": [["Ir", "8d", 0.1078, 0.2493, 0.0297], ["S", "4c", 0, 0.5452, 0.25], ["S", "8d", 0.1502, 0.1093, 0.391]], "relaxed_in": "r²SCAN", "starting_structure": "a calculated one from the Materials Project", "before_relaxation": {"space_group": "Pbcn", "cell": {"a": 8.514, "b": 6.04, "c": 6.175}, "sites": [["Ir", "8d", 0.108, 0.2492, 0.0296], ["S", "4c", 0, 0.5447, 0.25], ["S", "8d", 0.1501, 0.1094, 0.3911]]}}, "notes_on_the_results": {"notes": ["Relaxed Ir₂S₃: space group Pbcn, 20 atoms in the primitive cell, 15.80 Å³ per atom, 10.10 g/cm³", "Neighbours: Ir has 6 S at 2.31 to 2.42 Å [IrS₆ octahedron, angles 78 to 109°]. S1 has 4 Ir (2 at 2.31 and 2 at 2.42 Å). S2 has 4 Ir at 2.35 to 2.41 Å. The shortest Ir–Ir distance is 3.28 Å.", "Formation energy: −0.505 eV per atom, from fcc Ir (space group Fm-3m) and orthorhombic S₈ (space group Fddd).", "Cohesive energy: 5.13 eV per atom, from free atoms. The elements' own are Ir 7.12, S 2.95. The calculated values leave out spin–orbit coupling, which lowers the cohesive energy of this crystal by 0.32 eV per atom, to 4.81. That estimate combines the change in its formation energy with those in the elements' own cohesive energies.", "Magnetism: no moments survive from a start with parallel spins.", "Band gap (r²SCAN): 1.08 eV, indirect, from Γ to a point near k = (0, 0.27, 0). At their nearest, the two edges' k-points lie 0.28 Å⁻¹ apart. The least direct gap is 1.13 eV, at Γ. Here k is in the reciprocal axes of the conventional cell.", "Band gap in r²SCAN, with spin–orbit coupling: 1.04 eV, against 1.08 eV without it. With it the least direct gap is 1.08 eV.", "In r²SCAN the coupling raises the formation energy by 0.005 eV per atom, to −0.500."]}, "run_times": {"this_calculation": ["r²SCAN single point, 3 runs (20 atoms): from 10 s (36 k-points, spin-polarised) to 11 s (24 k-points) on 4 vCPUs (AMD EPYC), summing to 32 s.", "r²SCAN relaxation (20 atoms, 36 k-points, 6 steps): 6 s on 16 vCPUs (AMD EPYC).", "r²SCAN single point with band energies (20 atoms, 36 k-points, bands at 73 k-points): 10 s on 16 vCPUs (AMD EPYC).", "r²SCAN single point with band energies, 2 runs (20 atoms, 36 k-points): 14 s (bands at 10 k-points) and 19 s (bands at 21 k-points) on 4 vCPUs (AMD EPYC).", "r²SCAN+SOC single point with band energies (20 atoms, 24 k-points, bands at 15 k-points): 11 s on 16 vCPUs (AMD EPYC).", "Together these used 12 vCPU-minutes."]}}